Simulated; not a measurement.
{"formula": "Li2Sc2HfS6", "space_group": "C2/m", "property": "band gap", "method": {"name": "HSE06, without phonons or spin–orbit coupling, but for the values that name the coupling", "program": "dft", "known_error": "In our tests on 150 semiconductors to which it gave 1 to 4 eV, HSE06 missed the measured gap by 0.3 eV on average, and was up to about 1 eV too narrow in ionic ones."}, "notes": ["HSE06's band edges were sought on its k-mesh, at points where the ground state's bands lie at or near their edges, and where its own levels pointed to a narrower gap. So a place that symmetry doesn't fix is usually taken from those bands, and is only rough.", "The change that spin–orbit coupling makes to the gap is from HSE06 made self-consistent with it.", "Coordinates of k are in the reciprocal axes of the conventional cell."], "structure": {"cell": {"a": 6.391, "b": 11.019, "c": 6.48, "beta": 109.06}, "sites": [["Li", "4g", 0, 0.167, 0], ["Sc", "4h", 0, 0.3339, 0.5], ["Hf", "2c", 0, 0, 0.5], ["S", "4i", 0.248, 0, 0.2642], ["S", "8j", 0.2407, 0.166, 0.7356]], "relaxed_in": "r²SCAN", "starting_structure": "a calculated one from the Alexandria database"}, "values": {"band_gap_eV": 2.34, "gap_type": "indirect", "valence_top_at": "Γ", "conduction_bottom_at": "zone-boundary point k = (0.5, 0.5, −0.5)", "least_direct_gap_eV": 2.92, "least_direct_gap_at": "near k = (0.01, 0.81, 0)", "band_gap_with_spin_orbit_eV": 2.3, "least_direct_gap_with_spin_orbit_eV": 2.91}, "ground_state": {"method": "r²SCAN", "program": "dft", "energy_above_hull_meV_per_atom": 8, "band_gap_eV": 1.76, "band_gap_with_spin_orbit_eV": 1.72, "magnetic_order": "none"}, "run_times": {"this_property": ["HSE06 single point with band energies, 2 runs (11 atoms): 7 s (3×3×3 k-mesh, bands at 2 k-points) and 23 s (36 k-points, bands at 5 k-points) on 16 vCPUs.", "HSE06+SOC single point with band energies (11 atoms, 3×3×3 k-mesh, bands at 2 k-points): 2.6 min on 16 vCPUs (Intel Xeon).", "Together these used 50 vCPU-minutes."]}}